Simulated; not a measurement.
{"formula": "Ba5P2OS", "space_group": "Cmc2_1", "property": "Raman spectrum", "method": {"name": "harmonic modes at Γ, from force constants by displacements in r²SCAN+rVV10, and Born charges and Raman tensors by perturbation theory in r²SCAN, with Placzek's formula for a powder's areas at 532 nm and 300 K, off resonance", "program": "The DFT code, with our own scripts for the modes, their symmetries and their areas", "known_error": "In our tests on 40 insulators, half of 110 measured Raman lines were met within 1.4%, and nine in ten within 7%; the line of largest area was the one that is measured strongest in 8 of 10 crystals (whose spectra we took from memory), and no efficiency was set against a measured one."}, "notes": ["Strongest means of largest area. Widths aren't calculated, and a narrow line may stand taller.", "Only a few kinds of bond are examined in naming a mode's motion, so it may also stretch others.", "Polar modes are given at their transverse frequencies, with only the Raman area that is scattered within about 15 cm⁻¹ of those. Their longitudinal and oblique waves scatter at other frequencies, and are left out of the lines, the total and the shares.", "Stability away from Γ wasn't calculated."], "caution": "Some of these results are doubtful; see the notes after them.", "values": {"lines_allowed_by_symmetry": 51, "strongest_line_cm-1": 82, "strongest_line_percent_of_area": 14, "strongest_line_efficiency_1e-9_per_cm_per_sr": 470, "total_efficiency_1e-9_per_cm_per_sr": 3400, "lines": [{"frequency_cm-1": 24, "symmetry": "A1", "area_percent_of_strongest": null, "kinetic_energy_and_motion": "Ba 89%"}, {"frequency_cm-1": 40, "symmetry": "B2", "area_percent_of_strongest": null, "kinetic_energy_and_motion": "Ba 82%"}, {"frequency_cm-1": 42, "symmetry": "A1", "area_percent_of_strongest": null, "kinetic_energy_and_motion": "Ba 89%"}, {"frequency_cm-1": 50, "symmetry": "B2", "area_percent_of_strongest": null, "kinetic_energy_and_motion": "Ba 93%"}, {"frequency_cm-1": 50, "symmetry": "A2", "area_percent_of_strongest": "<1", "kinetic_energy_and_motion": "Ba 96%"}, {"frequency_cm-1": 53, "symmetry": "B1", "area_percent_of_strongest": 5, "kinetic_energy_and_motion": "Ba 98%"}, {"frequency_cm-1": 54, "symmetry": "A2", "area_percent_of_strongest": 3, "kinetic_energy_and_motion": "Ba 95%"}, {"frequency_cm-1": 55, "symmetry": "A1", "area_percent_of_strongest": 47, "kinetic_energy_and_motion": "Ba 94%"}, {"frequency_cm-1": 62, "symmetry": "A2", "area_percent_of_strongest": 13, "kinetic_energy_and_motion": "Ba 92%"}, {"frequency_cm-1": 63, "symmetry": "B1", "area_percent_of_strongest": 3, "kinetic_energy_and_motion": "Ba 97%"}, {"frequency_cm-1": 64, "symmetry": "B2", "area_percent_of_strongest": 14, "kinetic_energy_and_motion": "Ba 95%"}, {"frequency_cm-1": 65, "symmetry": "A1", "area_percent_of_strongest": 3, "kinetic_energy_and_motion": "Ba 94%"}, {"frequency_cm-1": 70, "symmetry": "A2", "area_percent_of_strongest": 35, "kinetic_energy_and_motion": "Ba 98%"}, {"frequency_cm-1": 74, "symmetry": "B2", "area_percent_of_strongest": 4, "kinetic_energy_and_motion": "Ba 93%"}, {"frequency_cm-1": 80, "symmetry": "B1", "area_percent_of_strongest": "<1", "kinetic_energy_and_motion": "Ba 97%"}, {"frequency_cm-1": 82, "symmetry": "B2", "area_percent_of_strongest": 29, "kinetic_energy_and_motion": "Ba 97%"}, {"frequency_cm-1": 82, "symmetry": "A1", "area_percent_of_strongest": 100, "kinetic_energy_and_motion": "Ba 90%"}, {"frequency_cm-1": 87, "symmetry": "B2", "area_percent_of_strongest": 2, "kinetic_energy_and_motion": "Ba 91%"}, {"frequency_cm-1": 88, "symmetry": "A1", "area_percent_of_strongest": 4, "kinetic_energy_and_motion": "Ba 91%"}, {"frequency_cm-1": 88, "symmetry": "A2", "area_percent_of_strongest": "<1", "kinetic_energy_and_motion": "Ba 94%"}, {"frequency_cm-1": 94, "symmetry": "B1", "area_percent_of_strongest": 6, "kinetic_energy_and_motion": "Ba 96%"}, {"frequency_cm-1": 95, "symmetry": "B2", "area_percent_of_strongest": 7, "kinetic_energy_and_motion": "Ba 80%, O 15%"}, {"frequency_cm-1": 101, "symmetry": "B2", "area_percent_of_strongest": 2, "kinetic_energy_and_motion": "Ba 90%"}, {"frequency_cm-1": 108, "symmetry": "A1", "area_percent_of_strongest": 67, "kinetic_energy_and_motion": "Ba 91%"}, {"frequency_cm-1": 116, "symmetry": "B2", "area_percent_of_strongest": 3, "kinetic_energy_and_motion": "Ba 81%, P 16%"}, {"frequency_cm-1": 118, "symmetry": "A1", "area_percent_of_strongest": 11, "kinetic_energy_and_motion": "Ba 85%"}, {"frequency_cm-1": 122, "symmetry": "A1", "area_percent_of_strongest": 5, "kinetic_energy_and_motion": "Ba 90%"}, {"frequency_cm-1": 135, "symmetry": "A1", "area_percent_of_strongest": 13, "kinetic_energy_and_motion": "P 53%, Ba 38%"}, {"frequency_cm-1": 140, "symmetry": "B2", "area_percent_of_strongest": 21, "kinetic_energy_and_motion": "P 58%, Ba 26%"}, {"frequency_cm-1": 145, "symmetry": "B1", "area_percent_of_strongest": 16, "kinetic_energy_and_motion": "P 91%"}, {"frequency_cm-1": 147, "symmetry": "A2", "area_percent_of_strongest": 16, "kinetic_energy_and_motion": "P 94%"}, {"frequency_cm-1": 150, "symmetry": "A1", "area_percent_of_strongest": 17, "kinetic_energy_and_motion": "P 54%, Ba 24%, S 16%"}, {"frequency_cm-1": 155, "symmetry": "B2", "area_percent_of_strongest": 13, "kinetic_energy_and_motion": "P 68%, Ba 27%"}, {"frequency_cm-1": 160, "symmetry": "A1", "area_percent_of_strongest": 17, "kinetic_energy_and_motion": "P 60%, O 24%"}, {"frequency_cm-1": 174, "symmetry": "A2", "area_percent_of_strongest": 8, "kinetic_energy_and_motion": "P 95%"}, {"frequency_cm-1": 176, "symmetry": "B1", "area_percent_of_strongest": 7, "kinetic_energy_and_motion": "P 96%"}, {"frequency_cm-1": 176, "symmetry": "B2", "area_percent_of_strongest": 2, "kinetic_energy_and_motion": "P 72%"}, {"frequency_cm-1": 181, "symmetry": "A1", "area_percent_of_strongest": 26, "kinetic_energy_and_motion": "P 72%, S 16%"}, {"frequency_cm-1": 187, "symmetry": "B2", "area_percent_of_strongest": 3, "kinetic_energy_and_motion": "O 53%, S 22%, Ba 16%"}, {"frequency_cm-1": 188, "symmetry": "B1", "area_percent_of_strongest": 2, "kinetic_energy_and_motion": "S 91%"}, {"frequency_cm-1": 189, "symmetry": "A2", "area_percent_of_strongest": 7, "kinetic_energy_and_motion": "S 90%"}, {"frequency_cm-1": 201, "symmetry": "A1", "area_percent_of_strongest": 29, "kinetic_energy_and_motion": "S 68%, P 25%"}, {"frequency_cm-1": 215, "symmetry": "B2", "area_percent_of_strongest": 2, "kinetic_energy_and_motion": "P 66%, S 26%"}, {"frequency_cm-1": 220, "symmetry": "B2", "area_percent_of_strongest": 3, "kinetic_energy_and_motion": "P 46%, S 44%"}, {"frequency_cm-1": 223, "symmetry": "A1", "area_percent_of_strongest": 62, "kinetic_energy_and_motion": "P 57%, S 35%"}, {"frequency_cm-1": 239, "symmetry": "A1", "area_percent_of_strongest": 26, "kinetic_energy_and_motion": "S 38%, O 30%, P 26%"}, {"frequency_cm-1": 246, "symmetry": "B2", "area_percent_of_strongest": 2, "kinetic_energy_and_motion": "S 54%, O 20%, P 20%"}, {"frequency_cm-1": 291, "symmetry": "B1", "area_percent_of_strongest": 32, "kinetic_energy_and_motion": "O 93%; stretches Ba–O"}, {"frequency_cm-1": 291, "symmetry": "A2", "area_percent_of_strongest": "<1", "kinetic_energy_and_motion": "O 93%; stretches Ba–O"}, {"frequency_cm-1": 335, "symmetry": "A1", "area_percent_of_strongest": 19, "kinetic_energy_and_motion": "O 94%; stretches Ba–O"}, {"frequency_cm-1": 377, "symmetry": "B2", "area_percent_of_strongest": 5, "kinetic_energy_and_motion": "O 89%; stretches Ba–O"}], "optical_modes_by_where_symmetry_allows_them": {"Raman": "9A2", "Raman and infrared": "17A1 + 8B1 + 17B2"}, "mean_electronic_permittivity": 6.64}, "structure": {"cell": {"a": 4.618, "b": 18.741, "c": 12.985}, "sites": [["Ba", "4a", 0, 0.0063, 0], ["Ba", "4a", 0, 0.1347, 0.2245], ["Ba", "4a", 0, 0.1723, 0.5819], ["Ba", "4a", 0, 0.2116, 0.9023], ["Ba", "4a", 0, 0.4626, 0.2554], ["P", "4a", 0, 0.3711, 0.5361], ["P", "4a", 0, 0.3881, 0.9124], ["O", "4a", 0, 0.041, 0.6771], ["S", "4a", 0, 0.2964, 0.2358]], "relaxed_in": "r²SCAN+rVV10", "starting_structure": "a calculated one from the Alexandria database"}, "ground_state": {"method": "r²SCAN+rVV10", "program": "dft", "energy_above_hull_meV_per_atom": 49, "magnetic_order": "none"}, "notes_on_the_results": {"notes": ["Its lines under 50 cm⁻¹ aren't counted among the strongest, in the shares or in the efficiencies. They lie close to the laser's own line, and their areas go nearly as the inverse square of an unsure frequency. As calculated, and in percent of the strongest line above 50 cm⁻¹, those areas are 30 at 24, 1 at 40, 9 at 42 and 2 at 50 cm⁻¹.", "The line at 108 cm⁻¹ is 67% as strong as the strongest, so the calculation's error could make them change places.", "A spectrum might not resolve the strongest and the lines at 80.3 and 81.7 cm⁻¹. As one line, they would have an efficiency of 609 × 10⁻⁹ per cm and steradian, but only vibrations that symmetry makes equal count as one line here.", "In the vibration at 82 cm⁻¹, with the largest move of an atom taken as 0.1 Å, the first-order changes of length include −0.03 to +0.14 Å for Ba–O (2.47 to 2.75 Å long, and changing most at 2.75), −0.04 to +0.04 Å for Ba–S (3.03 to 3.17 Å long, and changing most at 3.13) and −0.17 to +0.05 Å for Ba–P (3.28 to 3.77 Å long, and changing most at 3.77).", "For the three strongest lines above 50 cm⁻¹, the sites with at least 15% of the kinetic energy are: Ba3 (41%), Ba4 (25%) and Ba5 (20%) in the A1 line at 82 cm⁻¹; Ba4 (38%) and Ba3 (31%) in the A1 line at 108 cm⁻¹; S (35%), P1 (31%) and P2 (26%) in the A1 line at 223 cm⁻¹. An element's sites are numbered in the structure's order.", "With a least direct gap of only 0.85 eV in r²SCAN+rVV10, the Raman strengths are rough, and in our test a gap of 1.2 eV gave ZnO the wrong strongest line. They grow fast as a gap narrows, so any error in the gap shows in them, and a laser of 2.33 eV that is near the real gap, or above it, gives other strengths, by resonance.", "The remaining notes are on the crystal's structure and ground state.", "At its size, the gap in r²SCAN+rVV10 is typically 20 to 40% too narrow, by our tests, and can be under half the real one."]}, "run_times": {"this_property": ["r²SCAN+rVV10 finite-difference Γ-point phonons with their ground state, 2 runs (18 atoms): 8.4 min (180 k-points) and 10 min (81 k-points) on 16 vCPUs.", "r²SCAN DFPT permittivity and Born charges with their ground state (18 atoms, 81 k-points, 192-point k-mesh for the density and further k-points of its own for the field's response): 5.9 min on 16 vCPUs (Intel Xeon).", "r²SCAN DFPT Raman tensors and χ⁽²⁾ with their ground state (18 atoms, 50 k-points, 720-point k-mesh for the density and further k-points of its own for the field's response): 29 min on 16 vCPUs (Intel Xeon).", "Together these used 14 vCPU-hours."]}}